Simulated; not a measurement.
{"film": "amorphous In–Ga–Zn oxide (In:Ga:Zn = 2:3:1)", "atoms_in_a_cell": {"In": 24, "Ga": 36, "Zn": 12, "O": 102}, "method": "Plane-wave PAW calculations in our DFT code, on periodic amorphous cells of about 72 metal atoms, which a learned potential quenched and r²SCAN relaxed. The other methods are single points there, and the nuclei are at rest. DD-PBE0 has 1/ε∞ of exact exchange, and HISS is a double range-separated hybrid. DD-RSH-CAM has Thomas and Fermi's range here, counting the d shells, which isn't fitted to ε(q) as the published method's is. In the gaps that share is 0.282 and that range 1.29 Å⁻¹, while for ε∞ DD-PBE0's share is 1.11 over r²SCAN's ε∞ of the cell. The structures are from the one k-point (¼, ¼, ¼), and the levels and masses from a 2×2×2 mesh that includes Γ. Permittivities are by perturbation theory, with the field on a shifted 2×2×2 mesh. The middle of the smooth cutoff is at 540 eV, or 510 in the hybrids and 570 in TASK, and the ageing's trials were at 330.", "film's_making": "The film is modelled by 8 cubic, periodic and stoichiometric cells of 174 atoms, with no surface and no hydrogen of their own. A learned potential cooled each from a melt, at 10 K/ps from 1,900 to 700 K, at no pressure. r²SCAN relaxed the cells to zero pressure, though a cube keeps a shear stress of about 1 GPa, and aged them: it put a vacancy (neutral, and +2) or a proton at each O, or a hydride beside each metal atom, relaxed, undid that and relaxed again, and kept any form that was over 0.04 eV lower with no O–O or metal–metal bond. A wider search can still find lower ones. A sputtered or ALD film isn't made so, and its structure may differ.", "definitions": "The gap is from the highest filled level to the lowest empty one. The former is a localised tail state, so it isn't a Tauc gap. An edge's zero is the electrostatic potential within 0.5 Å of the O nuclei, less the free atom's, as a mean. It depends on the PAW datasets, so only changes between films in one method mean anything. Those aren't band offsets, since the zero moves with O's neighbours, as a core level does. The mass is the mean of three at the conduction band's minimum, with no carriers. The ions' part is harmonic and at fixed strain, and one soft mode can raise it greatly, so a film's is its cells' median. A metal atom is bonded to each O within 2.65 Å for In, 2.4 for Ga and 2.5 for Zn. The number of atoms that a state is spread over is the inverse of the sum of their shares' squares. Bragg strength is the mean of the three largest |⟨exp(ik·r)⟩|², and crystal-like atoms are counted by Steinhardt's q₆, each for the more ordered of the cations and the anions. A cell that passed 0.35 or 25% was dropped.", "known_errors": "In one cell of InGaZnO₄, Γ alone gave gaps within 0.05 eV (1.1%) of this mesh's in r²SCAN, TASK, HSE06, PBE0, DD-RSH-CAM and G₀W₀, and finer meshes raised r²SCAN's ε∞ by 0.4%. G₀W₀'s gap there, at Γ, was 21% wider from HSE06 than from r²SCAN. Before any ageing, eight cells of InGaZnO₄ that were three times as large had mean gaps at Γ 11 ± 4% narrower in r²SCAN and 7 ± 2% in HSE06 than eight of this size (with standard errors). So the gap isn't converged in size, probably since a larger cell holds a deeper tail state. In r²SCAN those cells were 1.3 ± 0.8% denser, and their mean bonds 0.1 to 0.2% longer. For ten cells drawn at random across the films, r²SCAN in VASP (at 600 eV, with its own PAW datasets) gave gaps at Γ 1.2 to 2.7% narrower than our DFT code's, and pressures of 0.8 to 1.1 GPa, which our DFT code's stiffnesses turn into 0.8 to 1.2% more volume. With harder datasets, at 750 eV and Γ alone, one of them had −0.6 GPa.", "lab_check": "Against measured films, r²SCAN's densities of InGaZnO₄, In₂O₃ and Ga₂O₃ were 2.3% off and the peaks of six bond lengths 0.9% (root mean squares), within our bars of 5 and 2%. Ten measured gaps, of eight compositions from In:Ga:Zn 1:0:1 to Ga₂O₃, were compared with the nearest of ours. On average HSE06's were 21% too narrow, which misses our bar of 15%, r²SCAN's 56%, TASK's 25% and those of G₀W₀ on r²SCAN 6%, while HISS's were 8% too wide, DD-PBE0's 9% and DD-RSH-CAM's 34%. A measured gap is an extrapolated onset, which leaves out the tail states that set these. HSE06's changes with composition were off by 18% of the measured changes (0.14 eV), within our bar of 50%. With no bar set, for InGaZnO₄ and Ga₂O₃ the root of DD-PBE0's ε∞ was 3 to 5% under the refractive index at 620 to 980 nm, and that ε∞ with the ions' part was 1 and 10% over the static permittivity. The masses and edges weren't checked.", "cell": 7, "structure_in_r²SCAN": {"cube's_side_Å": 12.983, "positions_Å": ["In 11.723 9.820 10.886", "In 7.097 8.415 6.355", "In 2.219 12.930 1.546", "In 9.066 11.479 11.436", "In 10.242 6.221 3.992", "In 1.714 9.039 9.955", "In 5.045 4.167 9.049", "In 4.035 7.386 8.380", "In 1.609 10.218 6.596", "In 11.801 2.102 8.883", "In 12.619 12.832 11.978", "In 4.635 4.756 3.608", "In 4.152 7.849 4.937", "In 7.838 1.698 8.051", "In 5.149 2.298 5.976", "In 2.061 9.712 0.220", "In 6.981 6.214 10.821", "In 7.603 1.068 0.792", "In 5.127 8.896 11.657", "In 0.653 5.392 9.670", "In 7.786 3.420 3.393", "In 2.095 6.867 1.982", "In 3.357 6.041 11.511", "In 12.982 12.788 5.311", "Ga 2.796 5.006 6.379", "Ga 12.820 3.026 11.763", "Ga 10.118 1.911 2.130", "Ga 12.238 7.833 7.886", "Ga 2.872 2.945 11.293", "Ga 9.090 11.981 3.308", "Ga 6.275 5.181 6.383", "Ga 12.651 4.769 6.595", "Ga 0.675 12.582 8.852", "Ga 0.187 4.607 3.579", "Ga 1.801 2.115 7.209", "Ga 11.954 5.362 0.992", "Ga 9.399 9.101 3.462", "Ga 9.780 9.566 8.187", "Ga 12.321 8.494 2.411", "Ga 7.071 9.428 9.664", "Ga 4.815 12.106 0.133", "Ga 10.589 12.328 7.545", "Ga 6.024 12.457 9.982", "Ga 8.920 4.391 0.105", "Ga 6.339 10.724 4.060", "Ga 10.511 6.576 11.383", "Ga 12.851 1.656 2.643", "Ga 1.057 7.414 5.224", "Ga 6.233 6.276 0.821", "Ga 7.514 12.296 6.301", "Ga 4.983 3.348 0.897", "Ga 5.071 1.139 2.889", "Ga 3.736 12.329 4.630", "Ga 10.043 3.886 6.689", "Ga 9.711 1.254 5.247", "Ga 1.675 10.089 3.524", "Ga 9.768 1.725 11.150", "Ga 3.802 12.865 7.771", "Ga 9.888 8.956 0.591", "Ga 4.891 8.820 1.998", "Zn 4.567 10.191 7.861", "Zn 2.250 2.356 4.178", "Zn 1.830 3.504 1.039", "Zn 9.068 6.502 8.171", "Zn 6.237 2.445 11.033", "Zn 7.206 6.923 3.576", "Zn 2.857 11.801 10.872", "Zn 0.265 7.340 12.291", "Zn 8.887 4.098 9.837", "Zn 12.179 11.465 2.027", "Zn 11.569 9.844 5.292", "Zn 7.196 10.554 1.011", "O 6.814 1.117 9.773", "O 7.799 10.637 2.902", "O 8.507 12.898 4.795", "O 10.638 10.567 6.927", "O 6.320 7.647 1.986", "O 2.127 7.043 12.862", "O 8.739 12.661 7.655", "O 5.371 12.219 3.752", "O 3.452 11.671 6.310", "O 11.635 12.946 8.925", "O 4.947 6.136 9.957", "O 10.407 7.857 7.882", "O 0.430 11.779 7.195", "O 7.597 5.632 12.776", "O 11.749 3.244 7.123", "O 4.251 2.910 2.520", "O 10.406 5.520 12.977", "O 11.123 8.166 3.966", "O 4.258 0.450 1.366", "O 5.853 4.782 1.797", "O 10.843 5.233 5.724", "O 11.098 11.457 12.005", "O 7.972 9.178 8.106", "O 9.708 2.442 3.848", "O 0.157 4.291 0.070", "O 6.245 3.512 7.434", "O 3.493 3.908 12.873", "O 0.175 2.873 4.061", "O 6.812 1.675 2.716", "O 8.773 3.052 1.378", "O 9.241 3.406 11.605", "O 0.556 9.220 11.816", "O 2.594 12.290 8.991", "O 4.368 2.655 10.311", "O 7.299 6.484 7.253", "O 3.734 6.602 3.249", "O 0.705 9.978 1.957", "O 1.434 2.036 11.972", "O 5.785 6.383 4.952", "O 2.336 4.516 10.488", "O 1.567 4.886 2.400", "O 5.324 9.979 0.537", "O 6.211 2.428 12.911", "O 8.326 8.135 4.686", "O 8.420 5.393 3.509", "O 9.643 2.075 9.320", "O 0.817 7.800 3.440", "O 8.780 0.504 12.018", "O 10.209 10.690 3.985", "O 8.929 2.465 6.387", "O 4.710 12.396 11.271", "O 2.478 9.184 4.940", "O 12.814 6.090 7.907", "O 11.688 2.292 1.401", "O 12.227 0.069 3.361", "O 1.498 3.990 7.235", "O 5.027 8.529 6.777", "O 9.950 10.287 9.834", "O 11.576 5.115 2.773", "O 6.916 10.631 5.808", "O 0.506 5.567 5.134", "O 3.396 3.820 5.111", "O 2.747 9.319 8.124", "O 0.284 10.716 4.732", "O 2.478 11.803 3.376", "O 2.313 7.029 9.742", "O 3.651 1.699 7.415", "O 7.106 8.282 11.116", "O 3.073 8.865 1.858", "O 3.202 9.638 11.336", "O 11.624 1.598 11.441", "O 0.737 11.782 10.581", "O 6.465 0.795 6.609", "O 12.752 9.059 9.157", "O 0.039 8.512 6.338", "O 8.669 10.140 12.948", "O 0.845 1.474 8.622", "O 12.294 6.487 10.871", "O 2.888 11.645 0.030", "O 10.651 8.299 12.027", "O 1.518 1.176 5.652", "O 12.623 7.116 1.143", "O 9.207 7.990 2.005", "O 1.683 1.856 2.203", "O 5.297 11.925 8.357", "O 7.230 11.114 10.400", "O 5.022 6.918 12.540", "O 4.007 1.206 4.476", "O 5.235 9.066 9.433", "O 5.218 9.316 3.757", "O 2.600 6.823 6.133", "O 6.883 4.178 10.186", "O 6.226 3.801 4.827", "O 6.607 12.298 0.484", "O 0.252 12.675 0.911", "O 11.214 9.793 1.609", "O 9.099 6.212 10.263", "O 9.256 4.635 8.090", "O 9.338 0.214 1.947", "O 11.108 0.418 6.087", "O 4.382 5.390 7.383", "O 12.463 3.709 10.092"], "greatest_shear_stress_from_being_held_cubic_GPa": 1.1}, "network_in_r²SCAN": {"percent_of_atoms_by_their_number_of_bonds": {"In": {"4": 8, "5": 50, "6": 42}, "Ga": {"4": 78, "5": 22}, "Zn": {"4": 58, "5": 42}, "O": {"2": 3, "3": 68, "4": 29}}, "bonds'_quartiles_Å": {"In–O": [2.103, 2.142, 2.2], "Ga–O": [1.838, 1.856, 1.892], "Zn–O": [1.957, 2.016, 2.087]}, "percent_of_linked_polyhedra_that_share": {"a corner": 85, "an edge": 14, "a face": 0}, "radius_of_a_cell's_widest_void_to_the_nuclei_Å": 2.3, "Bragg_strength": 0.13, "percent_of_crystal-like_atoms": 0, "mean_Bader_charges_e": {"In": 1.96, "Ga": 1.94, "Zn": 1.34, "O": -1.3}}, "edge_states_in_HSE06": {"highest_filled": {"atoms_that_it_is_spread_over": 5, "percent_on": {"In": 1, "Ga": 3, "Zn": 3, "O": 93}}, "lowest_empty": {"atoms_that_it_is_spread_over": 147, "percent_on": {"In": 24, "Ga": 17, "Zn": 6, "O": 52}}}, "warnings_on_these_values": ["permittivities: soft_polar_mode"], "values": {"gap, in eV": {"r²SCAN": 1.61, "TASK": 2.61, "HSE06": 2.69, "HISS": 3.66, "DD-PBE0": 3.7, "DD-RSH-CAM": 4.45, "G₀W₀ on r²SCAN": 3.14}, "valence edge against a reference at the O atoms, in eV": {"r²SCAN": -10.26, "TASK": -10.77, "HSE06": -11.05, "HISS": -12.09, "DD-PBE0": -11.7, "DD-RSH-CAM": -12.45}, "conduction edge against a reference at the O atoms, in eV": {"r²SCAN": -8.65, "TASK": -8.17, "HSE06": -8.36, "HISS": -8.44, "DD-PBE0": -7.99, "DD-RSH-CAM": -8.01}, "electron's effective mass, in m₀": {"r²SCAN": 0.243, "TASK": 0.302, "HSE06": 0.266}, "optical permittivity ε∞": {"r²SCAN": 3.94, "DD-PBE0": 3.57}, "ions' part of the static permittivity": {"r²SCAN": 9.5}, "density, in g/cm³": {"r²SCAN": 5.83}, "mean In–O bond, in Å": {"r²SCAN": 2.17}, "mean Ga–O bond, in Å": {"r²SCAN": 1.881}, "mean Zn–O bond, in Å": {"r²SCAN": 2.032}, "mean number of bonds of In": {"r²SCAN": 5.33}, "mean number of bonds of Ga": {"r²SCAN": 4.22}, "mean number of bonds of Zn": {"r²SCAN": 4.42}, "mean number of bonds of O": {"r²SCAN": 3.26}}, "ageing_in_r²SCAN": {"trials": 383, "of_which_lowered_the_cell": 3, "lower_forms_taken": 1, "each_cell's_fall_in_energy_eV": [0.21], "like_trials_afterwards_at_random_sites": 24, "falls_of_over_0.04_eV_in_those": []}, "note_on_the_runs": "A run of the ageing, or of its test, holds dozens to hundreds of relaxations, of which only the longest gives the steps and atoms below. A figure in a warning there is one run's.", "run_times": ["anneals by molecular dynamics, and relaxations with a learned potential, and not DFT, 7 runs (174 atoms): 126 to 1,108 s each on one shared H100.", "r²SCAN relaxation of the atoms and the volume, in our DFT code (174 atoms): 49 s on 16 vCPUs (AMD EPYC).", "r²SCAN relaxations that age the cell, in our DFT code, 2 runs (173 atoms): 391 to 1,220 s each on one H200.", "r²SCAN relaxation of the atoms and the volume, in our DFT code (174 atoms): 12 s on one H200.", "permittivities by perturbation theory, in r²SCAN and then DD-PBE0, in our DFT code (174 atoms): 183 s on one H200.", "single points in r²SCAN, TASK, HSE06, HISS, DD-PBE0, DD-RSH-CAM, with the search for lower states, in our DFT code (174 atoms): 209 s on one H200.", "G₀W₀ on r²SCAN, in our DFT code (174 atoms): 46 s on one H200.", "effective masses by perturbation theory, in r²SCAN, TASK and HSE06, in our DFT code (174 atoms): 28 s on one H200.", "r²SCAN relaxations that test the cell's ageing, in our DFT code (173 atoms): 107 s on one H200."]}